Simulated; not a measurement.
{"formula": "La2AgGa", "space_group": "Fm-3m", "property": "plasma frequency and Fermi velocity", "method": {"name": "r²SCAN", "program": "The DFT code and BoltzTraP2 26.3.1", "known_error": "In our tests on 28 metals, its plasma frequencies missed the measured ones by 13% in the median and were mostly too high, most of all in the magnets Fe and FeSn, at 1.7 and 2.6 times the measured."}, "notes": ["BoltzTraP2 interpolated the bands from 72 irreducible k-points. The sums over the Fermi surface are at 300 K, without spin–orbit coupling. The plasma frequency is Drude's, unscreened. All electrons are taken to have one mean free path λ, which isn't calculated. Correlations that make electrons heavier are left out.", "These are the figures of the magnetic order that is given, and can change much with that order."], "caution": "The crystal's structure or ground state is in some doubt; see the notes after the results.", "structure": {"cell": {"a": 7.61}, "sites": [["La", "8c", 0.25, 0.25, 0.25], ["Ag", "4a", 0, 0, 0], ["Ga", "4b", 0.5, 0.5, 0.5]], "relaxed_in": "r²SCAN", "starting_structure": "a calculated one from the Materials Project"}, "values": {"plasma_frequency_eV": 2.7, "rms_fermi_velocity_1e5_m_per_s": 3.14, "resistivity_times_mean_free_path_1e-16_ohm_m2": 24.7, "spin_polarisation_of_current_percent": -15}, "ground_state": {"method": "r²SCAN", "program": "dft", "energy_above_hull_meV_per_atom": 25, "magnetic_order": "ferromagnetic", "kind_of_order_is_decided_in_this_method": false}, "notes_on_the_results": {"notes": ["The mean plasma frequency is 1.76 eV for the majority spin and 2.05 eV for the minority spin, which add in squares. In these sums the two spins have 0.54 and 0.24 states per eV and atom, with root-mean-square velocities of 2.46 and 4.28 × 10⁵ m/s. With one relaxation time, the current's spin polarisation is 15%, in favour of the minority spin.", "The remaining notes are on the crystal's structure and ground state.", "DFT often gives a metal weak moments that the real one lacks, so this one's may not be real."]}, "run_times": {"this_property": ["r²SCAN single point with band energies, 2 runs (4 atoms, 2,000 k-points, spin-polarised): 14 s (bands at 35 k-points) and 24 s (bands at 72 k-points) on 4 vCPUs (AMD EPYC).", "r²SCAN single point with band energies (4 atoms, 2,000 k-points, bands at 320 k-points, spin-polarised): 12 s on 16 vCPUs (AMD EPYC).", "BoltzTraP2, band interpolation and Boltzmann transport, 2 runs (4 atoms, 8 bands): 13 s (72 irreducible k-points) and 15 s (35 irreducible k-points) on 4 vCPUs (Intel Xeon).", "Together these used 7.6 vCPU-minutes."]}}